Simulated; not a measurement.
{"formula": "AgCu2SbTe4", "space_group": "I-42m", "property": "electron–phonon coupling and superconductivity", "method": {"name": "An attempt at harmonic phonons and their coupling to the electrons by linear response in r²SCAN, without spin–orbit coupling, and then at the isotropic Eliashberg equations, with an assumed μ* of 0.13, the conventional value (arXiv:cond-mat/9604124), which we take at the phonons' root mean square energy", "program": "dft"}, "notes": ["The second relaxation and the linear response have no dispersion forces.", "The remaining notes are on the crystal's structure and ground state.", "r²SCAN+rVV10 puts Cu's and Ag's filled d levels too high, so such a compound's gap is typically 0.6 to 1.1 eV too narrow, and can close."], "caution": "Some of these results are doubtful; see the notes after them.", "values": {"electron_phonon_coupling_lambda": null, "superconducting_temperature_K": null}, "structure": {"cell": {"a": 6.182, "c": 12.149}, "sites": [["Ag", "2a", 0, 0, 0], ["Cu", "4d", 0, 0.5, 0.25], ["Sb", "2b", 0, 0, 0.5], ["Te", "8i", 0.2465, 0.2465, 0.1418]], "relaxed_in": "r²SCAN+rVV10", "starting_structure": "a calculated one from the Alexandria database"}, "ground_state": {"method": "r²SCAN+rVV10", "program": "dft", "energy_above_hull_meV_per_atom": 43, "magnetic_order": "none"}, "notes_on_the_results": {"notes": ["No value is given. It is a semimetal or a poor metal, with a plasma energy of 1.1 eV in r²SCAN, whose few carriers depend too much on the functional and the mesh.", "The run's numbers follow all the same. They may be far off.", "The DFT code relaxed the crystal again in r²SCAN, where its volume is 1.8% larger. Linear response gave its harmonic phonons and their coupling to the electrons, on a mesh that stands for a supercell 12 Å wide. The electrons' smearing of 0.4 eV, with which the phonons were calculated, can hide a weak charge-density wave. For the sums over the Fermi surface, the phonons and their coupling were interpolated onto a much denser mesh.", "Coupling: λ = 0.09, with 0.13 states per eV per atom at r²SCAN's Fermi level. The phonons that couple have a logarithmic mean of 7.5 meV and a root mean square of 11.2 meV, so λ⟨ω²⟩ = 12 meV². That product goes inversely as the mass of the atoms that move, so it weighs light atoms most, and compares the strength of scattering only between crystals of like masses. The highest phonon is 22.2 meV.", "Phonons under 7.0 meV give half of λ. By wavevector, the 12% of the zone that couples most strongly gives half. The three lowest of the 24 branches give 25%. By the atoms that move, Ag gives 0.02, Cu gives 0.02, Sb gives 0.01 and Te gives 0.05.", "Transition: the isotropic Eliashberg equations give none down to 0.1 K with an assumed repulsion of μ* = 0.13, or even 0.10.", "The coupling makes the electrons 1 + λ = 1.09 times as heavy, and with that their heat capacity over the temperature is γ = 2.67 mJ/(mol K²) per formula unit. The bands alone give a plasma energy of E = 1.1 eV and a Fermi speed of v = 0.32 × 10⁶ m/s, in the mean over directions. With no isotropic transition, no gap, penetration depth or coherence length is given.", "With an eighth of the points on the mesh for the Fermi surface, λ comes out within 1%. The full mesh's density of states is within 3% of the converged one. The phonons' own mesh wasn't refined. The phonons were calculated directly at none of the wavevectors that would double the primitive cell, so an instability there could be missed."], "on_the_method": {"known_error": "In our tests on 39 superconductors it gave 0.3 to 5.5 times the measured transition temperature, and typically 1.3 times, on 20 its λ was typically 1.5 times the value inferred from experiment, and a few metals that hardly superconduct, or don't, got transitions of up to 12 K. Those runs had passed the checks that this one failed."}}, "run_times": {"this_property": ["r²SCAN single point, 2 runs (8 atoms): 7 s (36 k-points) and 25 s (392 k-points) on 4 vCPUs (Intel Xeon).", "r²SCAN relaxation (8 atoms, 200 k-points, 5 steps): 30 s on 4 vCPUs (Intel Xeon).", "r²SCAN DFPT electron–phonon coupling with its ground state, Boltzmann resistivity and Eliashberg equations (8 atoms, 243 k-points, 9-point q-mesh, 4,608-point fine k- and q-mesh): 76 min on 60 vCPUs (Intel Xeon).", "Together these used 76 vCPU-hours."]}}